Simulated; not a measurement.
{"formula": "RbFe2S3", "space_group": "Cmcm", "property": "dielectric response", "method": {"name": "r²SCAN finite displacements for the vibrations and the Born charges, by forces and Berry phases, and HSE06 perturbation theory for the electronic permittivity, at 0 K, in its magnetic order and averaged over that order's domains", "program": "dft", "known_error": "In our tests of this method on magnetic insulators in which HSE06 gave a value, most of them with a U, the electronic permittivity was typically 5% from the measured one (12 crystals, whose mean errors reached 10%), and the static one typically 7% (15, many measured at room temperature, whose mean errors reached 21%)."}, "notes": ["Perturbation theory here doesn't take r²SCAN with spin, so the electronic permittivity is HSE06's, on the same structure.", "The indices and the reflectance, at normal incidence, hold well below the gap and above the vibrations, and the polarisability is by Clausius and Mossotti's relation. A single permittivity is a mean over directions, and the single index and the reflectance follow from the mean electronic permittivity. The principal indices are listed lowest first, and the birefringence is their spread.", "Tensors have x along a and y in the plane of a and b, and a Born tensor is that of the atom at its site's listed position, with a row for each direction of the field. An element's sites are numbered in the structure's order.", "The listed frequencies are harmonic, at Γ and transverse, with each degenerate set given once. Stability away from Γ wasn't calculated.", "The remaining notes are on the crystal's structure and ground state.", "r²SCAN can choose the wrong magnetic order, or give one to a crystal that really has none."], "caution": "Some of these results are doubtful; see the notes after them.", "values": {"static_permittivity": 8.38, "electronic_permittivity": 5.16, "ionic_permittivity": 3.22, "refractive_index": 2.27, "principal_refractive_indices": [1.914, 2.303, 2.552], "birefringence": 0.638, "reflectance_below_the_gap": 0.151, "electronic_polarisability_Å3_per_formula_unit": 20.2, "static_permittivity_tensor": [[8.3, 0, 0], [0, 6.87, 0], [0, 0, 9.96]], "electronic_permittivity_tensor": [[5.3, 0, 0], [0, 3.67, 0], [0, 0, 6.51]], "born_charges_e": [{"site": "Rb", "mean": 1.41, "tensor": [[1.54, 0, 0], [0, 1.4, 0], [0, 0, 1.28]]}, {"site": "Fe", "mean": 1.2, "tensor": [[0.72, 0, 0], [0, 0.67, -0.45], [0, -0.88, 2.22]]}, {"site": "S1", "mean": -0.83, "tensor": [[-0.18, 0, 0], [0, -0.56, 0], [0, 0, -1.75]]}, {"site": "S2", "mean": -1.49, "tensor": [[-1.4, -1.0, 0], [-0.59, -1.09, 0], [0, 0, -1.98]]}], "infrared_active_frequencies_cm-1": [62, 66, 72, 101, 112, 139, 214, 291, 303, 326, 345, 368, 403], "permittivity_that_each_adds": [0.96, 0.57, 0.83, 0.02, 0.0, 0.0, 0.0, 0.0, 0.03, 0.55, 0.01, 0.16, 0.07], "other_optical_frequencies_cm-1": [35, 58, 60, 67, 98, 127, 136, 151, 153, 155, 202, 213, 292, 306, 307, 322, 322, 331, 392, 408], "highest_polar_longitudinal_frequency_cm-1": 415}, "structure": {"cell": {"a": 9.218, "b": 11.472, "c": 5.496}, "sites": [["Rb", "4c", 0, 0.1707, 0.25], ["Fe", "8e", 0.3553, 0, 0], ["S", "4c", 0, 0.6134, 0.25], ["S", "8g", 0.2257, 0.8911, 0.25]], "relaxed_in": "r²SCAN", "starting_structure": "a measured one from the Crystallography Open Database"}, "ground_state": {"method": "r²SCAN", "program": "dft", "energy_above_hull_meV_per_atom": 0, "magnetic_order": "antiferromagnetic"}, "notes_on_the_results": {"notes": ["Of the 3.22 that the ions add to the mean permittivity, 0.96 comes from the vibration at 62 cm⁻¹ (kinetic energy 71% Rb, 16% Fe and 13% S), 0.83 from that at 72 cm⁻¹ (70% Rb, 17% Fe and 12% S) and 0.57 from that at 66 cm⁻¹ (70% Rb, 18% Fe and 12% S). The polar vibrations' mean frequency, weighted by what each adds and taken over inverse squares, is 76 cm⁻¹.", "The lowest optical vibration's kinetic energy is 56% S, 25% Fe and 20% Rb, and the highest one's 57% S and 43% Fe.", "Where the gap without exact exchange is narrow or closed, as it is here, HSE06's electronic permittivity can be far off.", "Whether it has a gap depends on its magnetic state, since it is a metal in at least one other that was tried.", "The structure's symmetry forbids piezoelectricity.", "For comparison, the crystal was relaxed again and calculated wholly in PBEsol, with a U of 3.5 eV on Fe. Its volume there is 2.2% smaller. Its gap on the k-mesh is then 1.18 eV. That gives a mean electronic permittivity of 6.61 and a static one of 10.8, with the lowest vibration at 33 cm⁻¹. That relaxation, and any run in PBEsol with phonons or Berry phases, count in this record's times, but not in its values.", "The remaining notes are on the crystal's structure and ground state.", "Without a U, the gap in r²SCAN of a compound with moments on an open d shell can be several times too narrow."]}, "run_times": {"this_property": ["r²SCAN finite-difference Γ-point phonons with their ground state (24 atoms, 48 k-points, spin-polarised): 7.8 min on 16 vCPUs (AMD EPYC).", "r²SCAN single point with Berry-phase polarisation, 23 runs (24 atoms, 105 k-points, spin-polarised): 20 s to 1.8 min each on 16 vCPUs (AMD EPYC), summing to 31 min.", "HSE06 single point (24 atoms, 18 k-points, spin-polarised): 67 s on 16 vCPUs (AMD EPYC).", "HSE06 DFPT permittivity and Born charges with their ground state (24 atoms, 18 k-points, further k-points of its own for the field's response, spin-polarised): 11 min on 32 vCPUs (AMD EPYC).", "PBEsol+U single point (24 atoms, 18 k-points, spin-polarised): 25 s on 4 vCPUs (AMD EPYC).", "PBEsol+U single point (24 atoms, 64 k-points, spin-polarised): 16 s on 16 vCPUs (AMD EPYC).", "PBEsol+U relaxation (24 atoms, 18 k-points, spin-polarised, 6 steps): 13 s on 16 vCPUs (AMD EPYC).", "PBEsol+U single point with band energies, 3 runs (24 atoms, 64 k-points, spin-polarised): from 20 s (bands at 30 k-points) to 44 s (bands at 57 k-points) on 16 vCPUs (AMD EPYC), summing to 88 s.", "PBEsol+U DFPT Γ-point phonons, permittivity and Born charges with their ground state (24 atoms, 48 k-points, further k-points of its own for the field's response, spin-polarised): 4.9 min on 16 vCPUs (AMD EPYC).", "Together these used 18 vCPU-hours."]}}